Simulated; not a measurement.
{"formula": "CaMnP2", "space_group": "P4/nmm", "property": "band gap", "method": {"name": "HSE06, without phonons or spin–orbit coupling", "program": "dft", "known_error": "In our tests HSE06 closed several narrow gaps, of up to 0.3 eV, and an optical one of 0.75 eV. A zero can also be false where the real crystal has a lower symmetry."}, "notes": ["The run keeps the crystal's symmetry, so it could miss a gap that needs orbitals or charges to order.", "The remaining notes are on the crystal's structure and ground state.", "r²SCAN can give a metal moments that are too large, or that the real one lacks, and can choose the wrong order."], "structure": {"origin_choice": 2, "cell": {"a": 3.801, "c": 10.421}, "sites": [["Ca", "2c", 0.25, 0.25, 0.2832], ["Mn", "2a", 0.75, 0.25, 0], ["P", "2b", 0.75, 0.25, 0.5], ["P", "2c", 0.25, 0.25, 0.8589]], "relaxed_in": "r²SCAN", "starting_structure": "a guess, made by putting other elements into another crystal's structure, and relaxing or resizing it with learned potentials"}, "values": {"band_gap_eV": 0.0}, "ground_state": {"method": "r²SCAN", "program": "dft", "energy_above_hull_meV_per_atom": 105, "band_gap_eV": 0.0, "magnetic_order": "antiferromagnetic"}, "notes_on_the_results": {"notes": ["The valence and conduction bands overlap, by at least 0.30 eV.", "The remaining notes are on the crystal's structure and ground state.", "Another structure of this formula, one from our own calculations in space group Amm2, lies 77 meV per atom below the crystal."]}, "run_times": {"this_property": ["HSE06 single point with band energies (32 atoms, 49 k-points, bands at 8 k-points, spin-polarised): 4.0 min on 32 vCPUs (AMD EPYC).", "HSE06 single point (32 atoms, 49 k-points, spin-polarised): 6.4 min on 32 vCPUs (Intel Xeon).", "Together these used 5.6 vCPU-hours."]}}